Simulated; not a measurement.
{"formula": "Ta2MoTe6", "space_group": "C2/m", "property": "plasma frequency and Fermi velocity", "method": {"name": "r²SCAN+rVV10", "program": "The DFT code and BoltzTraP2 26.3.1", "known_error": "In our tests on 28 metals, its plasma frequencies missed the measured ones by 13% in the median and were mostly too high, most of all in the magnets Fe and FeSn, at 1.7 and 2.6 times the measured."}, "notes": ["BoltzTraP2 interpolated the bands from 5096 irreducible k-points. The sums over the Fermi surface are at 300 K, without spin–orbit coupling. The plasma frequency is Drude's, unscreened. All electrons are taken to have one mean free path λ, which isn't calculated. Correlations that make electrons heavier are left out."], "caution": "Some of these results are doubtful; see the notes after them.", "structure": {"cell": {"a": 17.672, "b": 3.644, "c": 8.149, "beta": 112.21}, "sites": [["Ta", "4i", 0.3566, 0, 0.7224], ["Mo", "2a", 0, 0, 0], ["Te", "4i", 0.1677, 0, 0.0539], ["Te", "4i", 0.1769, 0, 0.561], ["Te", "4i", 0.4895, 0, 0.2515]], "relaxed_in": "r²SCAN+rVV10", "starting_structure": "a calculated one from the Alexandria database"}, "values": {"plasma_frequency_eV": 1.43, "rms_fermi_velocity_1e5_m_per_s": 2.79, "resistivity_times_mean_free_path_1e-16_ohm_m2": 72.4, "lowest_plasma_frequency_eV": 0.86, "highest_plasma_frequency_eV": 2.01, "resistivity_times_mean_free_path_along_best_axis_1e-16_ohm_m2": 39.8, "resistivity_times_mean_free_path_along_worst_axis_1e-16_ohm_m2": 158}, "ground_state": {"method": "r²SCAN+rVV10", "program": "dft", "energy_above_hull_meV_per_atom": 21, "magnetic_order": "none"}, "notes_on_the_results": {"notes": ["The plasma frequency is 2.01 eV along b, 1.17 at 3° from a and 0.86 at 3° from the normal to the ab plane, with a root mean square of 1.43. On their own k-mesh, these sums have 0.27 states per eV and atom at the Fermi level.", "The resistivity times λ is 39.8 × 10⁻¹⁶ Ω m² along b, 100 at 5° from a and 158 at 5° from the normal to the ab plane, with a harmonic mean of 72.4.", "In this method it has few carriers, whose number rests on a slight overlap of the bands, so these figures are only rough."]}, "run_times": {"this_property": ["r²SCAN+rVV10 single point with band energies, 12 runs (9 atoms, 192 k-points): from 10 s (bands at 112 k-points) to 53 s (bands at 1,699 k-points) on 16 vCPUs (AMD EPYC), summing to 5.5 min.", "BoltzTraP2, band interpolation and Boltzmann transport, 4 runs (9 atoms, 6 bands): from 4 s (112 irreducible k-points) to 18 s (1,796 irreducible k-points) on 4 vCPUs (AMD EPYC), summing to 31 s.", "BoltzTraP2, band interpolation and Boltzmann transport (9 atoms, 6 bands, 5,096 irreducible k-points): 78 s on 32 vCPUs (Intel Xeon).", "Together these used 2.2 vCPU-hours."]}}